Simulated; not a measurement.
{"formula": "MoO3", "space_group": "P6_3/m", "property": "lattice thermal conductivity", "of": {"temperature_K": 600}, "method": {"name": "the phonons' Boltzmann equation with three-phonon, four-phonon and isotope scattering, and wave-like tunnelling between branches, on forces from r²SCAN", "program": "The DFT code, phono3py 4.13 and FourPhonon 1.3, with our own scripts for the force constants", "known_error": "In our test of r²SCAN near 300 K on 7 crystals with such strongly damped phonons, it was typically a factor of 1.4 from the measured value, and mostly too low."}, "notes": ["The conductivity is a mean over directions, for the perfect lattice as it is at 0 K, whether or not that survives to this temperature.", "The force constants were fitted to the forces in 58 randomly displaced supercells, with Born charges found by perturbation theory with r²SCAN.", "The strongest bonds set the cubic forces' share, which says little of a loosely held atom.", "The carriers' medians are weighted by the heat that each mode carries, and that of the free path needn't be the product of the other two. These medians follow whichever modes still carry the heat, so more scattering can raise them.", "The carriers' speed along a direction is only its part that way, and the figures that name no direction are of the mean.", "Branches are counted from the lowest at each wavevector.", "The phonons' mesh has 275 wavevectors, and a listed mode's share of the heat is that of all its equivalent wavevectors together. The modes nearest Γ also stand for the longer waves that the mesh misses, so their shares, and those of the lowest frequencies, depend on the mesh. The four-phonon rates are sampled at random, so the lifetime and share of a mode that is scattered mostly that way can be far off.", "Tunnelling between branches is in the conductivity, and is left out of the shares of the heat and of the medians.", "An element's sites are numbered in the order in which the structure lists them.", "Wavevectors q are in the reciprocal axes of the conventional cell.", "The remaining notes are on the crystal's structure and ground state.", "In a wide-gap oxide of Ti, V, Nb, Ta, Mo or W, the gap in r²SCAN is typically 0 to 15% below the measured edge of absorption, by our tests."], "caution": "Some of these results are doubtful; see the notes after them.", "values": {"conductivity_W_per_m_K": 2.2, "conductivity_by_axis_W_per_m_K": {"a": 1.0, "b": 1.0, "c": 4.4}, "isotopically_pure_conductivity_W_per_m_K": 2.2, "conductivity_in_100_nm_grains_W_per_m_K": 1.9, "conductivity_by_axis_within_one_100_nm_grain_W_per_m_K": {"a": 0.81, "b": 0.81, "c": 4.0}, "frequency_below_which_heat_is_carried_in_100_nm_grains_cm-1": {"50%": 87, "90%": 660}, "percent_of_heat_by_the_lowest_three_branches_in_100_nm_grains": 32, "lattice_thermal_diffusivity_mm2_per_s": 0.9, "isochoric_heat_capacity_MJ_per_m3_K": 2.41, "heat_carriers": {"median_free_path_nm": 7.6, "median_speed_km_per_s": 2.7, "median_lifetime_ps": 3.1, "percent_of_heat_capacity_that_carries_half_the_heat": 1.6}, "heat_carriers_along_the_best_direction": {"median_speed_km_per_s": 3.1, "median_lifetime_ps": 1.4, "percent_of_heat_capacity_that_carries_half_the_heat": 2.1}, "heat_carriers_along_the_worst_direction": {"median_speed_km_per_s": 1.9, "median_lifetime_ps": 12, "percent_of_heat_capacity_that_carries_half_the_heat": 0.08}, "frequency_below_which_heat_is_carried_cm-1": {"50%": 65, "90%": 619}, "percent_of_heat_by_frequency_cm-1": {"0 to 100": 61, "100 to 200": 10, "200 to 300": 4, "300 to 400": 7, "400 to 500": 5, "500 to 600": 2, "600 to 700": 7, "700 to 800": 4, "over 800": 1}, "percent_of_heat_by_branch": {"1": 13, "2": 20, "3": 6, "4": 16, "5": 2, "6": 2, "7 to 72": 41}, "modes_that_carry_the_most_heat": [{"branch": 4, "at": "q = (1/5, 0, 1/11)", "equivalent_wavevectors": 12, "frequency_cm-1": 62, "speed_km_per_s": 5.8, "lifetime_ps": 5.5, "percent_of_heat": 8.4}, {"branch": 2, "at": "q = (1/5, 0, 0)", "equivalent_wavevectors": 6, "frequency_cm-1": 19, "speed_km_per_s": 2.5, "lifetime_ps": 58, "percent_of_heat": 8.4}, {"branch": 1, "at": "q = (1/5, 0, 1/11)", "equivalent_wavevectors": 12, "frequency_cm-1": 25, "speed_km_per_s": 2.3, "lifetime_ps": 13, "percent_of_heat": 3.2}, {"branch": 4, "at": "q = (0, 0, 1/11)", "equivalent_wavevectors": 2, "frequency_cm-1": 58, "speed_km_per_s": 6.5, "lifetime_ps": 7.1, "percent_of_heat": 3.1}, {"branch": 3, "at": "q = (1/5, 0, 0)", "equivalent_wavevectors": 6, "frequency_cm-1": 25, "speed_km_per_s": 3.3, "lifetime_ps": 12, "percent_of_heat": 3.0}, {"branch": 4, "at": "q = (1/5, 1/5, 1/11)", "equivalent_wavevectors": 12, "frequency_cm-1": 66, "speed_km_per_s": 4.4, "lifetime_ps": 3.7, "percent_of_heat": 2.5}, {"branch": 2, "at": "q = (1/5, 0, 1/11)", "equivalent_wavevectors": 12, "frequency_cm-1": 28, "speed_km_per_s": 2.4, "lifetime_ps": 8.6, "percent_of_heat": 2.2}, {"branch": 2, "at": "q = (1/5, 1/5, 0)", "equivalent_wavevectors": 6, "frequency_cm-1": 31, "speed_km_per_s": 2.2, "lifetime_ps": 21, "percent_of_heat": 1.9}], "heat_capacity_weighted_anharmonic_linewidth_percent_of_frequency": 5.4, "that_linewidth_without_four_phonon_scattering_percent": 3.0, "cubic_forces_at_classical_thermal_displacements_percent_of_harmonic": 21, "four_phonon_percent_of_heat_carrying_phonons_scattering": 25, "tunnelling_percent_of_conductivity": 18}, "structure": {"cell": {"a": 10.745, "c": 3.692}, "sites": [["Mo", "6h", 0.1086, 0.461, 0.25], ["O", "6h", 0.0141, 0.2818, 0.25], ["O", "6h", 0.2153, 0.7155, 0.25], ["O", "6h", 0.5013, 0.422, 0.25]], "relaxed_in": "r²SCAN", "starting_structure": "a calculated one from the Open Quantum Materials Database"}, "ground_state": {"method": "r²SCAN", "program": "dft", "energy_above_hull_meV_per_atom": 45, "magnetic_order": "none"}, "notes_on_the_results": {"notes": ["The conductivity would be 36% higher without four-phonon scattering, and 2% lower in the relaxation-time approximation.", "Our own correction for the longest sound waves, which phono3py's mesh samples poorly, gives 11% of the conductivity.", "The grains' walls are taken to scatter every phonon. The conductivity in grains includes 0.39 W/(m K) of tunnelling, which was calculated again with the walls' scattering added to the modes' widths. The values by axis within one grain include tunnelling.", "Tunnelling isn't calculated again for the mean values without four-phonon scattering and with one isotope of each element, but is held at 0.39 W/(m K).", "By the fitted force constants, the lowest optical mode at Γ is 45 cm⁻¹, moving the atoms mostly perpendicular to c, with 61% of its kinetic energy on Mo and 39% on O (24% on O1 and 12% on O3); and the lowest mode of the waves that double the cell, at M, is 18 cm⁻¹, moving the atoms mostly perpendicular to c, with 64% of its kinetic energy on Mo and 36% on O (15% on O1 and 11% on O2). Under 40 cm⁻¹ the fit can be off by tens of cm⁻¹, and can hide a weak instability. A mode can be low because its atoms are heavy, so these shares needn't show which atom is held most loosely.", "At 600 K its phonons are strongly damped. Heat then also shifts their frequencies, which is left out, and can change the value by a third or more.", "A separate calculation of its harmonic spectrum, by frozen waves, found no imaginary mode at its own wavevectors.", "The remaining notes are on the crystal's structure and ground state.", "The crystal lies 45 meV per atom above another structure of this formula, one from the Materials Project in space group P2_1/c.", "Another structure of this formula, a measured one (COD 9014987) in space group Pnma, lies 17 meV per atom below the crystal."]}, "run_times": {"this_property": ["Drawing of randomly displaced supercells: 2 s on 4 vCPUs (AMD EPYC).", "r²SCAN single point, 62 runs: from 9 s (72 atoms, 4 k-points) to 38 s (120 atoms, 2×2×2 k-mesh) on 16 vCPUs (AMD EPYC), summing to 18 min.", "r²SCAN DFPT permittivity and Born charges with their ground state (24 atoms, 54 k-points, further k-points of its own for the field's response): 18 s on 16 vCPUs (AMD EPYC).", "phono3py and FourPhonon, phonon Boltzmann transport with three-phonon scattering and randomly sampled four-phonon processes, after a fit of force constants to given forces (24 atoms, 275 three-phonon q-points): 6.3 min on 16 vCPUs (AMD EPYC).", "Together these used 6.7 vCPU-hours."]}}